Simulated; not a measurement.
{"formula": "C14H8S2", "space_group": "P2_1/c", "property": "spin–orbit splittings at the band edges", "method": {"name": "r²SCAN with spin–orbit coupling", "program": "dft", "known_error": "In our tests on 11 semiconductors with no atom heavier than tellurium, r²SCAN's split-off energies were typically 5% under the measured ones (in Carrier and Wei, arXiv:cond-mat/0403409), while its gaps are usually too narrow, and its spin splittings have had only one test against measurement (Sakano et al., arXiv:1205.3005)."}, "notes": ["The bands, and so the gap, were made self-consistent with spin–orbit coupling, with no atom moved.", "The crystal has an inversion, which with time reversal keeps every level twofold, so no band's spins are split.", "Coordinates of k are in the reciprocal axes of the conventional cell.", "The remaining notes are on the crystal's structure and ground state.", "In a crystal of molecules, the gap in r²SCAN+rVV10 was typically 35 to 45% narrower than by G₀W₀ in our tests."], "structure": {"cell": {"a": 11.681, "b": 5.837, "c": 7.829, "beta": 105.75}, "sites": [["C", "4e", 0.0254, 0.0958, 0.4734], ["C", "4e", 0.152, 0.0905, 0.5186], ["C", "4e", 0.1943, 0.6153, 0.1106], ["C", "4e", 0.234, 0.2464, 0.4839], ["C", "4e", 0.3154, 0.6642, 0.1686], ["C", "4e", 0.3542, 0.1961, 0.54], ["C", "4e", 0.3947, 0.5073, 0.132], ["H", "4e", 0.2032, 0.0958, 0.9134], ["H", "4e", 0.3459, 0.6784, 0.7401], ["H", "4e", 0.4177, 0.1844, 0.0114], ["H", "4e", 0.4892, 0.5444, 0.1742], ["S", "4e", 0.0802, 0.7098, 0.639]], "relaxed_in": "r²SCAN+rVV10", "starting_structure": "a measured one from the Crystallography Open Database"}, "values": {"r²SCAN_gap_without_the_coupling_eV": 2.79, "r²SCAN_gap_with_the_coupling_eV": 2.79, "valence_top_at": "zone-boundary point k = (0.5, 0, 0)", "conduction_bottom_at": "near k = (0, 0.08, 0)", "valence_spin_splitting_meV": 0, "valence_spin_splitting_coefficient_α_eV_Å": 0, "conduction_spin_splitting_meV": 0, "conduction_spin_splitting_coefficient_α_eV_Å": 0}, "measured": ["Measured: optical gap 3.25 eV (powder, absorption edge in diffuse reflectance)."], "ground_state": {"method": "r²SCAN+rVV10", "program": "dft", "energy_above_hull_meV_per_atom": 160, "magnetic_order": "none"}, "notes_on_the_results": {"notes": ["Without the coupling, neither edge is a threefold level that lies clear of the other bands, so no split-off energy is given."]}, "run_times": {"this_property": ["r²SCAN single point (48 atoms, 18 k-points): 13 s on 4 vCPUs (AMD EPYC).", "r²SCAN single point (48 atoms, 80 k-points): 15 s on 16 vCPUs (AMD EPYC).", "r²SCAN single point with band energies, 2 runs (48 atoms, 18 k-points): 7 s (bands at 11 k-points) and 14 s (bands at 72 k-points) on 16 vCPUs (AMD EPYC).", "r²SCAN+SOC single point with band energies (48 atoms, 18 k-points, with a search for the band edges over many further k-points): 26 s on 16 vCPUs (AMD EPYC).", "Together these used 17 vCPU-minutes."]}}